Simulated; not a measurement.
{"formula": "Zr5GaSi3", "space_group": "P6_3/mcm", "property": "relaxed structure and formation energy", "method": {"name": "r²SCAN", "program": "dft", "known_error": "On alloys and other crystals with few anions or none in our tests, it missed measured formation enthalpies by 0.05 eV per atom and volumes by 1.5% on average. Its competing phases and elements may have used any of our builds. Put on one zero, their energies agreed within 0.13 meV per atom in nine of ten, but about one magnetic run in fifty ended in another state."}, "notes": ["A learned potential took the relaxation's first steps, and DFT finished it. No distortion of lower symmetry was looked for, except any that an order of spins or orbitals brings, so the crystal may be unstable against one.", "The hull is built from a list of measured and predicted phases of these elements, in the same method. Most of those were relaxed by a learned potential and then loosely by DFT, which in a few left the potential's cell as it was.", "In our tests the cohesive energies of 22 transition metals missed by 0.4 eV per atom on average, and a compound carries its elements' errors in proportion.", "The states at the Fermi level are averaged over about 0.1 eV.", "A label such as Zr1 counts that element's sites, in the structure's order.", "The formation energy is relative to ω-Zr (lower in r²SCAN than its usual form), α-Ga and diamond Si.", "Our list of phases has no other structure of this formula, so none was compared."], "values": {"formation_energy_eV_per_atom": -0.8, "energy_above_hull_meV_per_atom": 108, "cohesive_energy_eV_per_atom": 5.83, "band_gap_eV": 0.0, "states_at_fermi_level_per_eV_per_atom": 0.6, "unenhanced_sommerfeld_coefficient_mJ_per_K2_per_mol_of_atoms": 1.42, "density_g_per_cm3": 6.08, "volume_Å3_per_atom": 18.51, "magnetic_order": "none", "dimensions_of_bonding": 3, "is_polar": false, "nearest_neighbours_Å": {"Zr–Ga": 2.68, "Zr–Si": 2.79, "Zr–Zr": 2.84}, "neighbours": {"Zr1": "8 Zr (2 at 2.84 and 6 at 3.33 Å) and 6 Si at 2.92 Å", "Zr2": "2 Ga at 2.68 Å, 5 Si (1 at 2.79, 2 at 2.83 and 2 at 2.98 Å) and 8 Zr (4 at 3.33 and 4 at 3.63 Å)", "Ga": "6 Zr at 2.68 Å and 2 Ga at 2.84 Å", "Si": "9 Zr at 2.79 to 2.98 Å"}, "shortest_distances_of_other_pairs_Å": {"Si–Si": 3.41, "Ga–Si": 3.48}, "lowest_mixture_of_other_formulas": [{"formula": "Zr3Si2", "space_group": "P4/mbm", "share_of_atoms": 0.556, "formation_energy_eV_per_atom": -0.928, "structure_is_from": "the Materials Project"}, {"formula": "Zr2GaSi", "space_group": "P2_1/m", "share_of_atoms": 0.444, "formation_energy_eV_per_atom": -0.883, "structure_is_from": "Alexandria"}], "energy_above_that_mixture_meV_per_atom": 108}, "structure": {"cell": {"a": 8.235, "c": 5.672}, "sites": [["Zr", "4d", "1/3", "2/3", 0], ["Zr", "6g", 0.2756, 0, 0.25], ["Ga", "2b", 0, 0, 0], ["Si", "6g", 0.6147, 0, 0.25]], "relaxed_in": "r²SCAN", "before_relaxation": {"source": "a guess, made by putting other elements into another crystal's structure, and relaxing or resizing it with learned potentials", "space_group": "P6_3/mcm", "cell": {"a": 8.243, "c": 5.668}, "sites": [["Zr", "4d", "1/3", "2/3", 0], ["Zr", "6g", 0.2739, 0, 0.25], ["Ga", "2b", 0, 0, 0], ["Si", "6g", 0.6109, 0, 0.25]]}}, "notes_on_the_results": {"notes": ["The relaxed crystal is itself among the listed phases, one built by analogy with a form of Zr₅GaSn₃.", "No lower state came from starting with parallel or opposed spins. The first, coarse run had moments, which died in the relaxation."]}, "run_times": {"relaxation_and_ground_state": ["The learned potential PET-MAD, first guess at the structure, which DFT may not use (18 atoms): 12 s on 4 vCPUs (AMD EPYC).", "r²SCAN single point, 4 runs (18 atoms): from 19 s (150 k-points, light settings) to 44 s (324 k-points) on 4 vCPUs (Intel Xeon), summing to 1.9 min.", "r²SCAN single point, 8 runs (spin-polarised, light settings): from 5 s (18 atoms, 150 k-points) to 36 s (36 atoms, 108 k-points) on 16 vCPUs, summing to 1.8 min.", "r²SCAN relaxation, 3 runs (18 atoms): from 11 s (324 k-points, 4 steps) to 37 s (175 k-points, spin-polarised, 5 steps) on 16 vCPUs, summing to 67 s.", "r²SCAN single point with band energies (18 atoms, 175 k-points, bands at 78 k-points): 10 s on 16 vCPUs (AMD EPYC).", "Together these used 58 vCPU-minutes."]}}